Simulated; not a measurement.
{"formula": "Sm3InN", "space_group": "Pm-3m", "property": "orbital make-up of the electronic states", "method": {"name": "r²SCAN, with Löwdin's projections of the states", "program": "our DFT code", "known_error": "In our tests on 61 crystals, our DFT code and VASP agreed within 0.05 eV on a centre and 1 point on a share nine times in ten, but another choice of orbitals often changes a share by 10 to 60% of itself, and typically moves a centre by 0.1 eV, or by 0.3 for an early metal's d and 0.7 for a metal's p."}, "notes": ["Our DFT code projects the states on free atoms' orbitals, made orthogonal by Löwdin's method, and our own script averages over energy, so counts and shares are approximate.", "A shell's centre is the mean energy of the middle 80% of its filled states, over all its element's atoms, and its marks are the means around their 10% and 90% points. Its count includes its share of the bonds, so a formally empty shell has one too.", "What a shell has below the lowest energy that is counted, as in the 2s bands of N, O and F, is left out, so its count can be short.", "Energies are from the Fermi level, and states are counted down to −12 eV, or −17 for In 5s. A shell may have gaps between its marks, so its centre is a mean and needn't be a level. Weight in a distant band can pull a mark far out, and the centre too.", "Densities of states are of both spins, and are converged to about 5%, except beside narrow peaks and in dips. Those at the Fermi level are averaged over about 0.1 eV, so beside a steep edge they take in its tail.", "The rest of the states lies in shells that aren't named, such as most elements' outer s, or in no orbital, as between the atoms. Most metals' empty p shells aren't projected on, so their neighbours' counts and shares take in part of that weight.", "The d shell of Sm is wide enough to take in part of the neighbours' states, so its weight in the filled states and at the Fermi level can be too high.", "These states are calculated without spin–orbit coupling, which would split In 5p.", "The remaining notes are on the crystal's structure and ground state.", "Sm is calculated as trivalent, with its 4f electrons held in the core, so their moment and levels are left out. Its PAW file is pslibrary's, regenerated with an added f projector that was set by agreement with VASP."], "structure": {"cell": {"a": 4.936}, "sites": [["Sm", "3c", 0, 0.5, 0.5], ["In", "1a", 0, 0, 0], ["N", "1b", 0.5, 0.5, 0.5]], "relaxed_in": "r²SCAN", "starting_structure": "a measured one from the Crystallography Open Database"}, "values": {"filled_shells": {"Sm 5d": {"electrons_per_atom": 1.9, "centre_eV": -2.07, "lower_mark_eV": -4.8, "upper_mark_eV": -0.4}, "In 5s": {"electrons_per_atom": 1.2, "centre_eV": -5.63, "lower_mark_eV": -6.1, "upper_mark_eV": -4.7}, "In 5p": {"electrons_per_atom": 2.5, "centre_eV": -1.55, "lower_mark_eV": -2.6, "upper_mark_eV": -0.9}, "N 2p": {"electrons_per_atom": 4.0, "centre_eV": -3.46, "lower_mark_eV": -4.5, "upper_mark_eV": -2.4}}, "states_at_the_fermi_level_per_eV_per_atom": 0.36, "mean_states_per_eV_per_atom_in_ranges_from_the_fermi_level": {"−1.5 to 0 eV": 0.54, "−0.3 to 0 eV": 0.35, "0 to 0.3 eV": 0.39, "0 to 1.5 eV": 0.77}, "shares_at_the_fermi_level_percent": {"Sm 5d": 94, "N 2p": 2, "In 5p": 1, "the rest": 3}, "states_at_the_fermi_level_per_eV_per_atom_of_its_element": {"Sm 5d": 0.56, "In 5s": 0.0, "In 5p": 0.012, "N 2p": 0.04}}, "ground_state": {"method": "r²SCAN", "program": "our DFT code", "energy_above_hull_meV_per_atom": 0, "magnetic_order_without_4f_moments": "none"}, "notes_on_the_results": {"notes": ["Within 1.5 eV of the Fermi level the density of states, per eV and atom and averaged over about 0.1 eV, is highest (2.26) at +1.45 eV. Within 1.5 eV of the Fermi level it is lowest (0.22) at −0.55 eV."]}, "run_times": {"this_property": ["Our DFT code, r²SCAN single point with density of states (5 atoms, 7×7×7 k-mesh, 13×13×13 k-mesh for the density of states): 12 s on 4 vCPUs (AMD EPYC)."]}}